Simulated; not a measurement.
{"formula": "La2W3O12", "space_group": "C2/c", "property": "effective masses", "method": {"name": "r²SCAN without spin–orbit coupling or phonons, as the bare bands' conductivity masses, averaged over each edge's carriers at 300 K", "program": "The DFT code and BoltzTraP2 26.3.1", "known_error": "We have no test on bands as narrow as its holes', whose masses depend strongly on the functional, and whose real carriers often hop as small polarons, while in our tests the electrons' masses of 12 semiconductors were 8% off HSE06's."}, "notes": ["A carrier's mass is the harmonic mean over directions.", "The distance to the next band is the least at one k-point, among the states within 0.1 eV of the edge.", "Coordinates of k are in the reciprocal axes of the conventional cell.", "The remaining notes are on the crystal's structure and ground state.", "In a wide-gap oxide of Ti, V, Nb, Ta, Mo or W, the gap in r²SCAN is typically 0 to 15% below the measured edge of absorption, by our tests."], "structure": {"cell": {"a": 7.902, "b": 11.846, "c": 11.717, "beta": 109.42}, "sites": [["La", "8f", 0.1816, 0.1264, 0.096], ["W", "4e", 0, 0.8819, 0.25], ["W", "8f", 0.1543, 0.3537, 0.5464], ["O", "8f", 0.0123, 0.0404, 0.8853], ["O", "8f", 0.0685, 0.3001, 0.9617], ["O", "8f", 0.1179, 0.2126, 0.4266], ["O", "8f", 0.1373, 0.4613, 0.4413], ["O", "8f", 0.1909, 0.2043, 0.7803], ["O", "8f", 0.219, 0.4223, 0.69]], "relaxed_in": "r²SCAN", "starting_structure": "a calculated one from the Materials Project"}, "values": {"electron_mass_mₑ": 2.4, "electron_masses_by_direction_mₑ": {"at 23° from c": 1.7, "along b": 2.5, "at 23° from the normal to the bc plane": 3.2}, "electron_density_of_states_mass_mₑ": 2.2, "effective_density_of_conduction_states_at_300_K_per_cm3": 8.2e+19, "conduction_bottom_at": "Γ", "distance_to_the_next_conduction_band_eV": 0.12, "hole_mass_mₑ": 5.5, "hole_masses_by_direction_mₑ": {"at 9° from a": 3.6, "at 9° from the normal to the ab plane": 5.1, "along b": 14}, "hole_density_of_states_mass_mₑ": 8.8, "effective_density_of_valence_states_at_300_K_per_cm3": 6.6e+20, "valence_top_at": "zone-boundary point k = (0, 1, 0)", "distance_to_the_next_valence_band_eV": 0.0}, "ground_state": {"method": "r²SCAN", "program": "dft", "energy_above_hull_meV_per_atom": 0, "magnetic_order": "none"}, "run_times": {"this_property": ["r²SCAN single point with band energies, 6 runs (34 atoms, 18 k-points): from 14 s (bands at 34 k-points) to 71 s (bands at 320 k-points) on 16 vCPUs (AMD EPYC), summing to 4.7 min.", "BoltzTraP2, band interpolation and Boltzmann transport (34 atoms, 15 bands, 521 irreducible k-points): 20 s on 4 vCPUs (AMD EPYC).", "Together these used 76 vCPU-minutes."]}}